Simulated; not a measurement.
{"material": "In(101) on RuO₂(100) (rutile structure)", "family": "metal films on ceramics with which they would react", "design": {"metal": "In(101)", "substrate": "RuO2(100)"}, "interface": "In(101) on RuO₂(100) (rutile structure)", "metal_structure": "body-centred tetragonal", "model": "A clean film on a clean face, at 0 K. It is strained to a common cell with at least six of its atoms to a layer, and never to a smaller one or a multiple of that, even where the two lattices match, so it usually meets the face at many different sites. The work of adhesion is the work to part them, or twice the metal's surface energy if that is less. The contact angle follows from it by the Young–Dupré equation.", "method": "r²SCAN+rVV10 with PAW at 450 eV, in the DFT code. The learned potential PET-MAD searched for the face's reconstruction and the film's placing, and DFT relaxed the lowest that it found, with the ceramic's lower half held and the film's outer layers rigid. There is no dipole correction. Each material's crystal and surface energy, and an insulator's band edges, were calculated once beforehand, and aren't among this design's timed runs.", "check_against_measurements": {"summary": "This method failed its check. On 45 pairs that would react, changes in the work of adhesion were 1.3 J/m² from those of liquid drops, mostly read at second hand, where 0.45 was allowed and predicting none gives 0.94. Under half of the large changes had the right sign. The drops' works were divided by 0.78, for temperature. A real drop lies on the products of its reaction, while this film lies on the unreacted crystal. The angle was not scored, and the height and any barrier are unchecked.", "properties": {}}, "caution": "Some of these results are doubtful; see the notes after them.", "work_of_adhesion_J_per_m2": 1.03, "work_to_part_J_per_m2": 1.73, "work_to_part_before_sides_relax_J_per_m2": 3.28, "work_to_part_by_PET_MAD_J_per_m2": 1.27, "given_back_as_sides_relax_J_per_m2": {"film": 0.33, "ceramic": 1.21}, "contact_angle_degrees": 0, "metal_surface_energy_J_per_m2": 0.52, "ceramic_surface_energy_mean_of_both_faces_J_per_m2": 2.04, "first_layer_above_highest_ceramic_atom_angstrom": 0.93, "first_layer_to_nearest_ceramic_atom": {"In–O": {"least_angstrom": 2.08, "mean_angstrom": 2.18, "film_atoms": 11, "film_atoms_near_the_least": 11, "near_means_within_angstrom": 0.35}, "In–Ru": {"least_angstrom": 2.54, "mean_angstrom": 2.85, "film_atoms": 11, "film_atoms_near_the_least": 7, "near_means_within_angstrom": 0.35}}, "in_the_top_angstrom_of_a_cell_of_the_bare_face": "1 O and 1 Ru", "area_angstrom2": 110.9, "film_principal_strains": [0.038, 0.0226], "angle_as_laid_between_film_shortest_in_plane_bond_and_face_shortest_repeat_degrees": 47.2, "k_mesh": [3, 2, 1], "crystals": ["RuO₂ is indexed in P42/mnm, with a = 4.467 Å, c = 3.104 Å, as DFT relaxed it. It started from the Crystallography Open Database's entry 9007541, which PET-MAD relaxed first."], "structure_relaxed_by_PET_MAD": {"cell_angstrom": [[-8.934, 0.0, 0.0], [0.0, -12.415, 0.0], [0.0, 0.0, 28.984]], "elements": ["O", "O", "O", "O", "O", "O", "O", "O", "Ru", "Ru", "Ru", "Ru", "Ru", "Ru", "Ru", "Ru", "O", "O", "O", "O", "O", "O", "O", "O", "O", "O", "O", "O", "O", "O", "O", "O", "Ru", "Ru", "Ru", "Ru", "Ru", "Ru", "Ru", "Ru", "O", "O", "O", "O", "O", "O", "O", "O", "O", "O", "O", "O", "O", "O", "O", "O", "Ru", "Ru", "Ru", "Ru", "Ru", "Ru", "Ru", "Ru", "O", "O", "O", "O", "O", "O", "O", "O", "O", "O", "O", "O", "O", "O", "O", "O", "Ru", "Ru", "Ru", "Ru", "Ru", "Ru", "Ru", "Ru", "O", "O", "O", "O", "O", "O", "O", "O", "In", "In", "In", "In", "In", "In", "In", "In", "In", "In", "In", "In", "In", "In", "In", "In", "In", "In", "In", "In", "In", "In", "In", "In", "In", "In", "In", "In", "In", "In", "In", "In", "In", "In", "In", "In", "In", "In", "In", "In", "In", "In", "In", "In"], "positions_angstrom": [[-2.852, -9.31, 5.5], [-7.319, -9.31, 5.5], [-2.852, -6.206, 5.5], [-7.319, -6.206, 5.5], [-2.852, -3.102, 5.5], [-7.319, -3.102, 5.5], [-2.852, -12.414, 5.5], [-7.319, -12.414, 5.5], [-2.308, -7.758, 6.453], [-6.775, -7.758, 6.453], [-2.308, -4.654, 6.453], [-6.775, -4.654, 6.453], [-2.308, -1.551, 6.453], [-6.775, -1.551, 6.453], [-2.308, -10.862, 6.453], [-6.775, -10.862, 6.453], [-1.327, -9.311, 7.292], [-5.794, -9.311, 7.292], [-1.327, -6.207, 7.292], [-5.794, -6.207, 7.292], [-1.327, -3.103, 7.292], [-5.794, -3.103, 7.292], [-1.327, -12.415, 7.292], [-5.794, -12.415, 7.292], [-3.598, -7.759, 7.823], [-8.065, -7.759, 7.823], [-3.598, -4.655, 7.823], [-8.065, -4.655, 7.823], [-3.598, -1.552, 7.823], [-8.065, -1.552, 7.823], [-3.598, -10.863, 7.823], [-8.065, -10.863, 7.823], [0.0, -9.311, 8.686], [-4.467, -9.311, 8.686], [0.0, -6.207, 8.686], [-4.467, -6.207, 8.686], [0.0, -3.104, 8.686], [-4.467, -3.104, 8.686], [0.0, -12.415, 8.686], [-4.467, -12.415, 8.686], [-0.869, -7.76, 9.564], [-5.336, -7.76, 9.564], [-0.869, -4.656, 9.564], [-5.336, -4.656, 9.564], [-0.869, -1.552, 9.564], [-5.336, -1.552, 9.564], [-0.869, -10.863, 9.564], [-5.336, -10.863, 9.564], [-3.107, -9.304, 10.064], [-7.572, -9.304, 10.089], [-3.111, -6.204, 10.079], [-7.577, -6.208, 10.086], [-3.106, -3.114, 10.064], [-7.577, -3.111, 10.088], [-3.112, -0.002, 10.066], [-7.568, -0.003, 10.072], [-2.224, -7.75, 10.944], [-6.719, -7.753, 10.984], [-2.223, -4.658, 10.951], [-6.708, -4.658, 10.984], [-2.233, -1.565, 10.93], [-6.698, -1.561, 10.96], [-2.232, -10.857, 10.922], [-6.704, -10.861, 10.951], [-1.401, -9.306, 11.798], [-5.9, -9.317, 12.028], [-1.39, -6.199, 11.862], [-5.864, -6.211, 11.864], [-1.402, -3.103, 11.842], [-5.864, -3.104, 11.894], [-1.401, -12.428, 11.816], [-5.869, -12.409, 11.843], [-3.528, -7.762, 12.37], [-8.107, -7.741, 12.372], [-3.564, -4.652, 12.34], [-8.082, -4.672, 12.374], [-3.572, -1.544, 12.309], [-8.079, -1.567, 12.325], [-3.527, -10.873, 12.339], [-8.105, -10.863, 12.306], [-0.087, -9.318, 13.219], [-4.204, -9.328, 13.31], [-0.013, -6.2, 13.25], [-4.388, -6.209, 13.193], [-0.023, -3.114, 13.204], [-4.342, -3.086, 13.238], [-0.033, -12.422, 13.098], [-4.422, -12.412, 13.137], [-0.868, -7.735, 14.324], [-5.276, -7.738, 14.374], [-0.826, -4.639, 14.339], [-5.315, -4.657, 14.335], [-0.748, -1.52, 14.264], [-5.341, -1.484, 14.259], [-0.768, -10.944, 14.196], [-5.297, -10.956, 14.34], [-6.695, -9.407, 14.203], [-6.75, -6.232, 14.98], [-6.785, -3.004, 14.661], [-5.815, -12.415, 15.889], [-2.918, -7.688, 15.13], [-2.934, -4.663, 15.047], [-2.792, -1.588, 15.011], [-2.744, -10.886, 15.058], [-8.782, -8.742, 16.089], [-8.906, -4.627, 16.397], [-8.711, -0.483, 16.091], [-6.512, -7.918, 18.075], [-5.802, -4.962, 17.992], [-5.057, -1.83, 18.134], [-4.03, -10.912, 18.044], [-3.513, -7.828, 18.022], [-2.805, -4.393, 18.037], [-2.042, -13.755, 18.028], [-1.106, -10.699, 17.919], [-0.703, -6.834, 18.296], [-8.009, -2.503, 18.275], [-7.033, -10.978, 18.356], [-8.888, -10.771, 20.785], [-8.076, -7.385, 20.785], [-7.264, -3.999, 20.785], [-6.452, -13.028, 20.785], [-5.639, -9.642, 20.785], [-4.827, -6.256, 20.785], [-4.015, -2.87, 20.785], [-3.203, -11.9, 20.785], [-2.391, -8.514, 20.785], [-1.578, -5.128, 20.785], [-9.7, -14.157, 20.785], [-6.861, -11.001, 23.484], [-6.049, -7.615, 23.484], [-5.237, -4.229, 23.484], [-4.425, -13.258, 23.484], [-3.613, -9.872, 23.484], [-2.8, -6.486, 23.484], [-1.988, -3.1, 23.484], [-1.176, -12.13, 23.484], [-9.298, -8.744, 23.484], [-8.486, -5.358, 23.484], [-7.674, -14.387, 23.484]]}, "structure_relaxed_by_DFT": {"cell_angstrom": [[-8.934, 0.0, 0.0], [0.0, -12.415, 0.0], [0.0, 0.0, 28.984]], "elements": ["O", "O", "O", "O", "O", "O", "O", "O", "Ru", "Ru", "Ru", "Ru", "Ru", "Ru", "Ru", "Ru", "O", "O", "O", "O", "O", "O", "O", "O", "O", "O", "O", "O", "O", "O", "O", "O", "Ru", "Ru", "Ru", "Ru", "Ru", "Ru", "Ru", "Ru", "O", "O", "O", "O", "O", "O", "O", "O", "O", "O", "O", "O", "O", "O", "O", "O", "Ru", "Ru", "Ru", "Ru", "Ru", "Ru", "Ru", "Ru", "O", "O", "O", "O", "O", "O", "O", "O", "O", "O", "O", "O", "O", "O", "O", "O", "Ru", "Ru", "Ru", "Ru", "Ru", "Ru", "Ru", "Ru", "O", "O", "O", "O", "O", "O", "O", "O", "In", "In", "In", "In", "In", "In", "In", "In", "In", "In", "In", "In", "In", "In", "In", "In", "In", "In", "In", "In", "In", "In", "In", "In", "In", "In", "In", "In", "In", "In", "In", "In", "In", "In", "In", "In", "In", "In", "In", "In", "In", "In", "In", "In"], "positions_angstrom": [[-2.852, -9.31, 5.5], [-7.319, -9.31, 5.5], [-2.852, -6.206, 5.5], [-7.319, -6.206, 5.5], [-2.852, -3.102, 5.5], [-7.319, -3.102, 5.5], [-2.852, -12.414, 5.5], [-7.319, -12.414, 5.5], [-2.308, -7.758, 6.453], [-6.775, -7.758, 6.453], [-2.308, -4.654, 6.453], [-6.775, -4.654, 6.453], [-2.308, -1.551, 6.453], [-6.775, -1.551, 6.453], [-2.308, -10.862, 6.453], [-6.775, -10.862, 6.453], [-1.327, -9.311, 7.292], [-5.794, -9.311, 7.292], [-1.327, -6.207, 7.292], [-5.794, -6.207, 7.292], [-1.327, -3.103, 7.292], [-5.794, -3.103, 7.292], [-1.327, -12.415, 7.292], [-5.794, -12.415, 7.292], [-3.598, -7.759, 7.823], [-8.065, -7.759, 7.823], [-3.598, -4.655, 7.823], [-8.065, -4.655, 7.823], [-3.598, -1.552, 7.823], [-8.065, -1.552, 7.823], [-3.598, -10.863, 7.823], [-8.065, -10.863, 7.823], [0.0, -9.311, 8.686], [-4.467, -9.311, 8.686], [0.0, -6.207, 8.686], [-4.467, -6.207, 8.686], [0.0, -3.104, 8.686], [-4.467, -3.104, 8.686], [0.0, -12.415, 8.686], [-4.467, -12.415, 8.686], [-0.869, -7.76, 9.564], [-5.336, -7.76, 9.564], [-0.869, -4.656, 9.564], [-5.336, -4.656, 9.564], [-0.869, -1.552, 9.564], [-5.336, -1.552, 9.564], [-0.869, -10.863, 9.564], [-5.336, -10.863, 9.564], [-3.112, -9.305, 10.049], [-7.585, -9.309, 10.086], [-3.112, -6.202, 10.06], [-7.585, -6.21, 10.075], [-3.109, -3.109, 10.049], [-7.59, -3.108, 10.082], [-3.114, -0.004, 10.05], [-7.577, -0.002, 10.069], [-2.227, -7.748, 10.921], [-6.729, -7.757, 10.977], [-2.226, -4.656, 10.93], [-6.726, -4.657, 10.972], [-2.236, -1.559, 10.911], [-6.71, -1.557, 10.958], [-2.235, -10.863, 10.901], [-6.709, -10.868, 10.956], [-1.422, -9.311, 11.769], [-5.878, -9.318, 11.964], [-1.391, -6.202, 11.818], [-5.878, -6.211, 11.823], [-1.406, -3.101, 11.789], [-5.869, -3.102, 11.857], [-1.396, -12.426, 11.78], [-5.865, -12.416, 11.807], [-3.538, -7.748, 12.317], [-8.103, -7.74, 12.353], [-3.569, -4.647, 12.301], [-8.085, -4.672, 12.352], [-3.568, -1.537, 12.28], [-8.081, -1.556, 12.325], [-3.532, -10.884, 12.296], [-8.099, -10.869, 12.309], [-0.137, -9.308, 13.183], [-4.244, -9.326, 13.23], [-0.046, -6.199, 13.242], [-4.438, -6.204, 13.119], [-0.078, -3.121, 13.182], [-4.378, -3.079, 13.169], [-0.047, -12.423, 13.098], [-4.452, -12.406, 13.118], [-0.946, -7.717, 14.272], [-5.368, -7.704, 14.318], [-0.953, -4.644, 14.256], [-5.389, -4.689, 14.306], [-0.849, -1.555, 14.218], [-5.401, -1.44, 14.296], [-0.839, -10.925, 14.15], [-5.386, -10.973, 14.326], [-6.729, -9.392, 14.154], [-6.792, -6.23, 14.994], [-6.795, -3.009, 14.566], [-6.023, -12.387, 15.832], [-2.997, -7.679, 15.067], [-3.042, -4.648, 15.008], [-2.9, -1.581, 14.966], [-2.819, -10.849, 15.019], [-8.86, -8.716, 16.015], [-8.966, -4.622, 16.253], [-8.886, -0.407, 15.972], [-6.618, -7.72, 17.884], [-5.834, -4.837, 17.9], [-5.096, -1.78, 18.005], [-4.165, -10.895, 17.923], [-3.646, -7.809, 17.964], [-2.852, -4.349, 17.968], [-2.09, -13.704, 17.949], [-1.246, -10.581, 17.908], [-0.803, -6.847, 18.16], [-8.042, -2.48, 18.097], [-7.111, -10.722, 18.164], [-8.798, -10.778, 20.602], [-7.986, -7.392, 20.602], [-7.174, -4.006, 20.602], [-6.362, -13.035, 20.602], [-5.55, -9.649, 20.602], [-4.738, -6.263, 20.602], [-3.926, -2.877, 20.602], [-3.113, -11.907, 20.602], [-2.301, -8.521, 20.602], [-1.489, -5.135, 20.602], [-9.611, -14.164, 20.602], [-6.772, -11.008, 23.301], [-5.96, -7.622, 23.301], [-5.148, -4.236, 23.301], [-4.335, -13.265, 23.301], [-3.523, -9.879, 23.301], [-2.711, -6.493, 23.301], [-1.899, -3.107, 23.301], [-1.087, -12.137, 23.301], [-9.208, -8.751, 23.301], [-8.396, -5.365, 23.301], [-7.584, -14.394, 23.301]]}, "work_of_adhesion_is_capped": "The calculated work to part is larger than the metal's own work of cohesion, so the work of adhesion is the latter. The work to part is the interface's, and a margin of under about 0.1 J/m² doesn't settle which would break first.", "notes_on_the_results": {"known_limit": "The work to part is the strained film's, while the metal's surface energy is the unstrained one. The contact angle, the cap on the work of adhesion and any interface energy therefore mix the two, and may be biased where the strain changes the film's area by over 5%, as it does in this cell. The size of that bias wasn't calculated. There is no Hubbard U, and no spin unless the metal is a magnet, so the oxide's metal ions at the cut face may be poorly described. ", "warnings": ["The first layer's atoms have moved sideways against one another by 1.0 Å in rms, so that layer has turned or rearranged under the rest of the film, and the results are for that structure. In PET-MAD this placing takes 1.27 J/m² to part, against a median of 1.18 for all 16.", "By PET-MAD's energies of known phases, these two would react, by 0.61 eV an atom. This is their contact before any new phase has grown."]}, "run_times": ["search of a film's placings with PET-MAD (140 atoms): 250 s on 16 vCPUs (AMD EPYC).", "r²SCAN+rVV10 relaxation of a slab, 6 runs (44 to 140 atoms): 34 to 1,857 s each on 16 vCPUs (AMD EPYC, Intel Xeon)."]}